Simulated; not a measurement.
{"formula": "Ti2Pd3Sb", "space_group": "C2/m", "property": "Bader charges", "method": {"name": "r²SCAN, with Bader's analysis of the density", "program": "our DFT code", "known_error": "In our tests on over 100 crystals, our DFT code's and VASP's mean charges of an element differed by 0.01 e in the median, and by about 0.3 e at most, in perchlorates, where our DFT code's match a calculation with all the electrons."}, "notes": ["Sites are numbered by element in the order of the structure's list, and are given only where an element's atoms differ by 0.05 e or more.", "A Bader charge is not an oxidation state: in a salt it's usually smaller, and in an alloy it also counts how the atoms share the space.", "Our own script averages the atoms' charges, and gives any maximum of the density on a bond between two like atoms of a non-metal or metalloid to those atoms.", "Electrons between the atoms, as in an electride, count as an atom's unless the density has a maximum there.", "The values leave out spin–orbit coupling.", "The remaining notes are on the crystal's structure and ground state.", "r²SCAN can give a metal moments that are too large, or that the real one lacks, and can choose the wrong order."], "caution": "The crystal's structure or ground state is in some doubt; see the notes after the results.", "structure": {"cell": {"a": 8.772, "b": 4.049, "c": 11.489, "beta": 106.09}, "sites": [["Ti", "2a", 0, 0, 0], ["Ti", "2c", 0, 0, 0.5], ["Ti", "4i", 0.3318, 0, 0.34], ["Pd", "4i", 0.0052, 0, 0.7416], ["Pd", "4i", 0.3297, 0, 0.0819], ["Pd", "4i", 0.338, 0, 0.5742], ["Sb", "4i", 0.3381, 0, 0.8304]], "relaxed_in": "r²SCAN", "starting_structure": "a calculated one from the Alexandria database"}, "values": {"mean_charges_e": {"Ti": 1.35, "Pd": -0.83, "Sb": -0.2}, "charges_of_unlike_sites_e": {"Ti1": 1.42, "Ti2": 1.27, "Ti3": 1.35, "Pd1": -0.79, "Pd2": -0.61, "Pd3": -1.08}, "mean_basin_volumes_Å3": {"Ti": 10.7, "Pd": 18.7, "Sb": 20.7}}, "ground_state": {"method": "r²SCAN", "program": "our DFT code", "energy_above_hull_meV_per_atom": 112, "magnetic_order": "ferromagnetic", "kind_of_order_is_decided_in_this_method": false}, "notes_on_the_results": {"notes": ["The remaining notes are on the crystal's structure and ground state.", "The magnetic order is undecided, since the lowest states are too close to rank with confidence."]}, "run_times": {"this_property": ["Our DFT code, r²SCAN single point with Bader charges (12 atoms, 576 k-points, spin-polarised): 2.6 min on 16 vCPUs (Intel Xeon)."]}}